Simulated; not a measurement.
{"formula": "Zn2V3O8", "space_group": "C2/m", "property": "electric field gradients and quadrupole couplings", "method": {"name": "r²SCAN+U (U = 1 eV on V)", "program": "dft", "known_error": "In our tests on 74 crystals, none a known magnet or with a U, 83 quadrupole couplings lay typically 10% from the measured ones, but small ones can be far off, and in four salts with nearly degenerate d orbitals Fe's Mössbauer splittings were mostly 1.6 to 3 times too large."}, "notes": ["The gradients are for atoms at rest. Vzz is the tensor's principal value of largest size. A coupling is the size of eQVzz/h, for the isotope's tabulated quadrupole moment Q (Stone, IAEA, INDC(NDS)-0833, 2021). A site's number counts its element's sites in the structure's order.", "The gradients are those of the magnetic state, whose order, uneven filling of the orbitals or slight distortion can give a site a gradient or an asymmetry that the structure's symmetry forbids. Where it makes a site's atoms differ, the largest is given. An NQR line leaves out the hyperfine field of that order, which would split it.", "The remaining notes are on the crystal's structure and ground state.", "r²SCAN+U can choose the wrong magnetic order, or give one to a crystal that really has none.", "A U can give moments to a compound with one d electron that really has none, as it does the metal SrVO₃, and VO₂, whose ions really pair."], "caution": "The crystal's structure or ground state is in some doubt; see the notes after the results.", "structure": {"cell": {"a": 9.859, "b": 5.848, "c": 4.905, "beta": 102.15}, "sites": [["Zn", "4i", 0.2892, 0, 0.9081], ["V", "2a", 0, 0, 0], ["V", "4h", 0, 0.2655, 0.5], ["O", "4i", 0.0997, 0, 0.356], ["O", "4i", 0.3948, 0, 0.6152], ["O", "8j", 0.1189, 0.2281, 0.8552]], "relaxed_in": "r²SCAN+U (U = 1 eV on V)", "starting_structure": "a calculated one from the Alexandria database"}, "values": {"sites": {"Zn": {"Vzz_1e21_V_per_m2": 2.28, "asymmetry": 0.43, "isotope": "67Zn", "quadrupole_coupling_size_MHz": 6.72, "highest_NQR_line_MHz": 1.95}, "V1": {"Vzz_1e21_V_per_m2": -2.8, "asymmetry": 0.44, "Vzz_axis": "at 27° to its shortest bond (to O)", "isotope": "51V", "quadrupole_coupling_size_MHz": 3.51, "highest_NQR_line_MHz": 0.738}, "V2": {"Vzz_1e21_V_per_m2": 6.59, "asymmetry": 0.04, "Vzz_axis": "at 80° to its shortest bond (to O)", "isotope": "51V", "quadrupole_coupling_size_MHz": 8.29, "highest_NQR_line_MHz": 1.78}, "O1": {"Vzz_1e21_V_per_m2": -2.59, "asymmetry": 0.69, "isotope": "17O", "quadrupole_coupling_size_MHz": 1.61, "highest_NQR_line_MHz": 0.447}, "O2": {"Vzz_1e21_V_per_m2": 2.31, "asymmetry": 0.54, "isotope": "17O", "quadrupole_coupling_size_MHz": 1.43, "highest_NQR_line_MHz": 0.407}, "O3": {"Vzz_1e21_V_per_m2": 1.99, "asymmetry": 0.63, "isotope": "17O", "quadrupole_coupling_size_MHz": 1.23, "highest_NQR_line_MHz": 0.348}}}, "ground_state": {"method": "r²SCAN+U", "program": "dft", "energy_above_hull_meV_per_atom": 46, "magnetic_order": "antiferromagnetic"}, "notes_on_the_results": {"notes": ["By Löwdin's projections, V1's d orbitals hold 3.20 electrons, and dxy + dx²−y² − (dxz + dyz)/2 − dz² is +0.29, with z along the axis of Vzz; V2's d orbitals hold 3.17 electrons, and dxy + dx²−y² − (dxz + dyz)/2 − dz² is +0.58, with z along the axis of Vzz. These counts move charge from anions to cations, so they compare only between sites with like neighbours, and to about 0.03 electron. A positive imbalance makes Vzz more positive, but uneven p orbitals, which aren't counted, often outweigh it.", "The remaining notes are on the crystal's structure and ground state.", "Another structure of this formula, one from the Materials Project in space group P31c, lies 18 meV per atom below the crystal.", "The electrons with a U may settle in several states, and this is the lowest that a search found in this cell."]}, "run_times": {"this_property": ["r²SCAN+U single point with electric field gradients (26 atoms, 192 k-points, spin-polarised): 90 s on 16 vCPUs (AMD EPYC).", "r²SCAN+U single point (26 atoms, 192 k-points, spin-polarised): 1.8 min on 16 vCPUs (AMD EPYC).", "Together these used 53 vCPU-minutes."]}}